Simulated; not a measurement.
{"film": "CuAl", "face": "η₂-CuAl(001)", "precursor": "Cu(acac)2", "co_reactants": ["Al(CH3)3", "H2"], "abbreviations": {"Hacac": "acetylacetone (enol), C5H8O2", "acac": "acetylacetonate, C5H7O2"}, "about": "A calculated cycle of thermal atomic layer deposition (ALD), in growth on one face of the film itself, so it says nothing of nucleation on another material. Its values are calculated, and use a measurement only where they say so. The precursor and the process may never have been tried, and volatility wasn't calculated. * marks an adsorbed species, (g) a gas and (s) a solid. Formulas show which atoms are joined, and no multiple bonds.", "caveat": "In rev-vdW-DF2's tests of this slab with Cl, CO and an adatom, a finer k-mesh than the energies' moved an energy of adsorption by up to 0.02 eV (1.6%), a wider cell (where the site was the same) by 0.01 eV (1.1%), and more held layers by 0.05 eV (3.6%), where the percentages are of those energies' mean size. The film is taken to be this form of the crystal, though it may grow in another, or be amorphous.", "series": ["Thermal ALD on η₂-CuAl(001) with Al(CH3)3 and then H2, in which the metal's precursor changes", "Thermal ALD on η₂-CuAl(001) from Cu(acac)2, in which the co-reactant changes", "Thermal ALD from Cu(acac)2 and Al(CH3)3 and then H2, in which the film or its face changes"], "conditions": "Cu(acac)2 at 10 Pa for 2 s, then Al(CH3)3 at 100 Pa for 10 s, then H2 at 100 Pa for 10 s, each followed by 5 s in vacuum. Single Al(CH3)3 units are in equilibrium with larger molecules, which are taken to land as such units with no barrier.", "method": {"slab": "The slab was cut from the crystal at rev-vdW-DF2's lattice (a = 12.064, b = 4.085, c = 6.914 Å), and is 11.3 Å thick, with its lowest 70% of atoms held and Al and Cu outermost. That cell is monoclinic, with β = 124.9°. In rev-vdW-DF2 it had the lowest surface energy of 43 endings of 6 low-index faces that aren't polar, each in its smallest cell, at chemical potentials midway between those of the film's equilibria with its two neighbouring solids.", "dft": "Plane-wave PAW DFT in our DFT code. Each adsorbed fragment and each step was calculated alone on a slab about 11 to 14 Å wide. Learned potentials proposed poses and paths, and rev-vdW-DF2 gave the structures and the adsorbates' harmonic vibrations. r²SCAN+rVV10, optB88-vdW and RPBE are single points on those. optB88-vdW is close kin to rev-vdW-DF2, so their agreement shows little. RPBE has no dispersion, and can leave a molecule unbound on those structures, which acts as a false barrier to its landing, so its kinetics means little for bulky precursors.", "network": "The steps were listed by rule: the loss of each ligand, the scissions of small fragments, chosen transfers of H and of ligands, and the ways to volatile products. A step outside that list may be faster. A metal complex or silane that any of our cycles doses is taken only in the pose in which it lands, even where a step makes it on the face. Some have a form that is lower by 0.2 to about 2 eV, so such a step can be far too slow. A larger ligand breaks down only by the one or two routes that a rough search with the learned potential PET-MAD found easiest, and takes H in one order. That choice matters: for one Ru precursor, adding other cycles' carbon fragments cut the growth 7 to 600 times, and the precursor's own deposition thousands of times. The co-reactant by itself runs on all this cycle's steps, which depend on the precursor's ligands, so its own deposit, and whether growth counts as self-limited, can differ greatly between cycles on one face.", "rates": "Harmonic transition-state theory, on the adsorbates' own modes less a saddle's lowest, with those under 50 cm⁻¹ raised to that, and ideal gases with their full entropy. There's no tunnelling, and equivalent paths count once. Diffusion and a molecule's landing in its adsorbed state are assumed to have no barrier. An atom joins or leaves a solid, with no barrier, as a bare adatom. On a flat face a lone one usually lies well above the solid, so the last ligand may leave more easily at a real step or island. A metal atom can also do so with one of the face's O, as at a kink, and in a further run with one halogen. Either can give etching, which may or may not be real. Where DFT's layers of a compound film's own elements, or of Al or Zn, gather into islands, atoms also pass straight between those and the solids, which can speed etching as well as growth, though a step's values are a lone adatom's. Other atoms first have to leave theirs.", "simulation": "Our own mean-field rate equations, with 15 sites a nm² and nothing fitted to measurements, ran from the clean face for up to 100 cycles. Residues can go on building up for thousands, so even a growth that isn't marked as still changing may later fall, or stop. By-products never return, one with a metal, Si or B but no C or H leaves no faster than its vapour pressure in that functional allows (where it isn't also a reactant, and the calculated solids and 100 Pa of O2 can make it up; RPBE's is often many powers of ten above the others', and can give false etching), and the face keeps its structure. In a cycle, residues stay on top and block the face, and a solid that their chemical potentials favour is only noted. The precursor was also run by itself, on the steps that all its cycles on this face share, and once more with its metal's carbides, nitrides, oxides and phosphides free to grow and one atomic layer of the film within reach. Any carbon of its own can also become graphite, with no barrier, in a third such run, and in no other. In those three its own O, and its N except on a nitride, are crowded as its other fragments are. No other solid has a surface of its own, so the model can miss the growth of an oxide that ends a real window. The cycles ended sooner only where they repeated exactly, or were very slow to integrate. Any others are marked as still changing if their deposit varied by over 5% plus 0.005 atoms a nm² in the last 30, unless they swing. A swing's mean can depend on the time steps. The metal and each calculated compound of the film's two elements can grow, with no barrier to nucleation or to mixing, though a bare metal atom reaches a compound only through its pure solid, and one atomic layer of the earlier film can react in each cycle, or in the whole of a reactant's run by itself. Many windows rest on that depth. Bare foreign adatoms that are under 1e-20 a site name no solid, unless the face also holds islands of them, or bare carbon chains.", "crowding": "A fragment's binding weakens as in DFT's layers of it, or of one with the same two or more atoms other than H, and steeply beyond the densest, which a small cell can make too sharp for a large ligand. Any other, and NH3, is raised by the layer's spreading pressure times its van der Waals footprint, and if it's volatile by at most its binding. Any attraction in DFT's layers is left out, unless single atoms gather into islands. A gas with a calculated vapour pressure counts as volatile above 1e-4 Pa, a sharp switch that can itself start or stop the growth. Only this cycle's own layers lend their curves, so another cycle on this face may crowd the same fragment differently. A molecule that may lie on top of the layer takes almost no room, so one that evaporates slowly can pile up past a layer. A metal complex's saddle is raised as its reactants are, and any other by the mean of its two sides. There are no hydrogen bonds between unlike species, so NH3 and H2O are hindered too much. In 5678 of our rev-vdW-DF2 calculations of a fragment or a saddle in a layer of another, made after this rule was chosen, the mean rise was 0.52 eV, and 0.80 eV by this rule, whose mean error was 0.50 eV (77% of the rises' mean size). 40% of those layers were of O, CO, Cl or F, and 75% on pure metals. A full layer can jam, since a step's products need their whole size in it, which can give a false lack of growth. Growth can be very sensitive to those sizes: making one residue 7% smaller cut one cycle's a hundredfold, and giving fragments that differ only in H their own sizes, in place of one, moved some onsets by over 200 K, in several functionals alike. The model also assumes that H crowds only H, that bare metal atoms crowd only each other, that a co-reactant's own O, N, halogen, Si, B, Al or Zn species crowd only each other (but for O beside a halide or oxide precursor), and that all the rest crowd each other. In DFT's layers those groups do crowd each other. The assumption stands in for a real layer's defects and for reactions on top of it, so the groups' amounts can add up to more than a real face holds. One further run has a single group. Where a layer was calculated in two cells, and its lone fragment binds more strongly in the wider one than in the narrower, that gain is left out, as is any smaller repulsion."}, "checks_against_measurements": ["This model missed our pass mark against published processes (70% of each outcome right, and temperatures within 50 K, better than guessing their median and 75% in order). So did an earlier version, whose cases guided its changes. It ran at its own doses, on flat faces, and is fitted to no case, but wasn't built blind to any. Growth counted, self-limited or not, at any temperature that the paper tried, unless one foreign solid stayed favoured. The figures are rev-vdW-DF2's. Its new cases are too few for a pass. Of 6 processes that grew the metal, it grew it in 3, but all of those are just old cases with one more dose. In 6 that grew an oxide or a nitride, it grew no metal, but nothing else either. For 7 precursors, its temperatures of decomposition were a mean 219 K from the published ones (42% of the absolute temperature; +162 K with its sign), or 120 K (23%; +40 K) if their carbon can become graphite, against 85 K for guessing their median. Many of the published ones are only upper bounds, and one is disputed. On the old cases, which are no test of the changes, it grew the metal in 19 of the 24 that did (RPBE in 4, and rev-vdW-DF2 in 2 if every adsorbate crowds every other), and wrongly in 3 of the 11 that didn't. It was off by 78 K (16%; +58 K) in 18 lowest reported temperatures of growth, against 47 K for guessing, and by 267 K (50%; +255 K) in 8 of decomposition, or 126 K (24%; +37 K) with graphite, against 86 K. Temperatures outside 50 to 650 °C count as those ends, and without graphite 9 of the 15 precursors didn't decompose below 650 °C. Most of the processes that grew the metal burn the ligands of Ru, Rh or Ir, and none confirms the model's growth from a chloride, or of a silicide or an aluminide.", "The model also missed our pass mark on published processes for Co, Cu, Ni, Pt, W and four nitrides, with no silicide or aluminide among them. They were listed beforehand, but the model was then changed after runs on closely related cycles, and a few weren't calculated. In rev-vdW-DF2 it grew the metal in 13 of 15 that did (7 if every adsorbate crowds every other, and 4 in RPBE), though two of those were only a Cu precursor's own decomposition. The count stayed at 13 until more of nitrogen's steps were added, which made it 14, but that came after these results had been seen, so the gain is no test. It grew the metal in just 2 of 12 more that had been set aside as poorer tests. It grew a conducting nitride in 2 of 10 that did, and only from 450 °C. Of 28 that gave an oxide, another nitride or nothing, it wrongly grew the conductor in 11 (4 with that crowding), and nothing in 14. With O₂ or O₃ as the only co-reactant, all 12 processes of Co, Cu, Ni and W really gave oxides, but it gave the metal in 7. It was off by a mean 122 K (23% of the absolute temperature; +89 K with its sign) in 11 lowest reported temperatures of growth, most of all on the nitrides, against 79 K for guessing their median. In 11 temperatures of decomposition, many only bounds and none on Cu or Ni, it was off by 264 K (51%; +264 K), or 135 K (26%; +84 K) with graphite, against 66 K. Those figures count as 650 °C the 2 that didn't grow below that, and the 7 that didn't decompose (1 with graphite).", "Against the tabulated enthalpies of 26 whole reactions of 12 precursors (halides, carbonyls and RuO₄), for each molecule of precursor, the mean absolute error was 1.57 eV (47% of the mean size) in rev-vdW-DF2, 1.59 (47%) in r²SCAN+rVV10, 1.94 (57%) in optB88-vdW and 1.76 (52%) in RPBE. Every one was too far uphill in every method, so the methods' spread doesn't show this error. VASP repeated three of them in all but RPBE, and was a further 0.05 to 0.36 eV uphill (2% to 13% of the error). In rev-vdW-DF2, 93 differences between them of over 0.3 eV (5.1 on average) were 15% off, and 95% had the right sign. So rev-vdW-DF2 missed our pass mark (0.5 eV and 15%). For 3 that burn two precursors' ligands, the mean absolute error was 5.53 eV (8.9% of the mean size) in rev-vdW-DF2, 4.46 (7.1%) in r²SCAN+rVV10, 5.67 (9.1%) in optB88-vdW and 4.88 (7.8%) in RPBE. So rev-vdW-DF2 missed our pass mark (the same).", "Against 15 barriers of small molecules on Ru, Rh, Ir and NiAl, derived from measurements (three are those of functionals that match molecular beams, one of them RPBE), the mean absolute error was 0.41 eV (46% of the mean size) in rev-vdW-DF2, 0.50 (55%) in r²SCAN+rVV10, 0.35 (39%) in optB88-vdW and 0.16 (18%) in RPBE. On average rev-vdW-DF2 put the 7 from the gas 0.56 eV (77%) too low, the 5 splittings on the surface 0.29 eV (31%) too low and the 3 recombinations 0.28 eV (22%) too high. In rev-vdW-DF2, 29 differences between them of over 0.2 eV (0.87 on average) were 58% off, and 86% had the right sign. So rev-vdW-DF2 missed our pass mark (0.2 eV and 25%, with differences under 50% off and 85% right in sign). RPBE met it. Trends between faces are barely tested. No measured case had a halogen, a precursor or a large ligand, or was on Mo or a silicide.", "Against 9 binding energies of H, O and small molecules on Ru, Rh and Ir, derived from measurements, the mean absolute error was 0.33 eV (29% of the mean size) in rev-vdW-DF2, 0.49 (43%) in r²SCAN+rVV10, 0.33 (29%) in optB88-vdW and 0.29 (25%) in RPBE. In rev-vdW-DF2, all of them were too strong. RPBE's error is mostly that of NH₃ and two alkanes, which it binds too weakly or not at all. In rev-vdW-DF2, 7 differences between them of over 0.2 eV (0.61 on average) were 25% off, and 100% had the right sign. So rev-vdW-DF2 missed our pass mark (0.2 eV and 25%, with differences under 50% off and 85% right in sign). Trends between faces are barely tested. No measured case had a halogen, a precursor or a large ligand, or was on Mo or a compound."], "this_network": {"fragments": 80, "steps": {"with a saddle": 110, "with no saddle on their lowest proposed path": 2, "with an estimated top": 2}, "layers": 14}, "how_steps_are_given": "Each functional's list is the reaction energy and the barrier (electronic, in eV), and log10 of the rate constant per second at 200, 300 and 400 °C. All are for the bare face, and count from reactants that lie apart, so crowding changes them. A rate is the constant times each reactant's coverage, and a landing's is for one site at its dose's pressure. The bonds and the prefactor are rev-vdW-DF2's, and the prefactor goes with the electronic barrier at 300 °C. The lists of fastest steps rank only scissions, chosen transfers and desorption, and not additions or most other reverse steps, which may be faster.", "cycle": {"simulation": "rev-vdW-DF2's at 400 °C", "outcome": "the cycles deposit an excess of the co-reactant's metal, with solid Al2O3 favoured; the co-reactant by itself, from the clean face, goes on depositing its own metal", "route": "A closed route for one unit of film, which doesn't run at any useful rate. It's pieced together from the commonest steps in any of that simulation's cycles, with a preference for taking up a co-reactant and for ordinary by-products.", "net": {"reaction": "Cu(acac)2(g) + Al(CH3)3(g) + 5/2 H2(g) → CuAl(s) + 2 CH3C(O)CHCCH2(g) + 3 CH4(g) + 2 H2O(g)", "electronic energy, and free energy at 200, 300 and 400 °C with each gas at 1 bar, in eV": {"rev-vdW-DF2": [0.23, -1.48, -1.88, -2.26], "r²SCAN+rVV10": [0.5, -1.21, -1.61, -1.99], "optB88-vdW": [0.51, -1.21, -1.6, -1.98], "RPBE": [-0.42, -2.13, -2.53, -2.91]}, "agreement": "The functionals agree on the sign at 300 °C, where they differ by up to 0.93 eV, or 49% of its mean size.", "by_other_methods": {"about": "Enthalpy at 298 K, partly from measurement. The gases and the solid's free atoms are in each method, in Gaussians, with rev-vdW-DF2's vibrations. The atoms condense by their elements' measured enthalpies of sublimation (CRC Handbook, 2000), and a compound forms from its elements in rev-vdW-DF2. It has no spin–orbit coupling, whose lowering of a heavy atom would put deposition further downhill. No rate or simulation uses it. Against the tabulated enthalpies of 12 reductions of gaseous halides and oxides by H₂, the mean absolute error was 0.46 eV (20% of the mean size) in ωB97M-V, 0.55 (23%) in ωB97M(2) and 0.35 (15%) in CCSD(T). So ωB97M-V missed our pass mark (0.5 eV and 15%). On the 26 reactions by which the slabs' methods were checked, the mean absolute error was 0.72 eV (21% of the mean size) in ωB97M-V, 0.85 (25%) in ωB97M(2) and 0.32 (9.4%) in CCSD(T). On the 3 that burn ligands, the mean absolute error was 1.68 eV (2.7% of the mean size) in ωB97M-V, 1.68 (2.7%) in ωB97M(2) and 0.32 (2.1%) in CCSD(T) (on the 1 that gave a value). No scored case had Rh or Ir.", "enthalpy_at_25_°C_eV": {"ωB97M-V": 0.58, "ωB97M(2)": 0.48}}}, "doses": [{"dose": "Cu(acac)2", "sum": "Cu(acac)2(g) + Al* → CuAl(s) + 2 CH3C(O)CHCCH2(g) + H2(g) + 2 O*", "steps": [{"step": "Cu(acac)2(g) → Cu(acac)2*", "rev-vdW-DF2": [-4.41, 0.0, 3.7, 3.7, 3.6], "r²SCAN+rVV10": [-4.57, 0.0, 3.7, 3.7, 3.6], "optB88-vdW": [-4.7, 0.0, 3.7, 3.7, 3.6], "RPBE": [-2.29, 0.0, 3.7, 3.7, 3.6]}, {"step": "Cu(acac)2* → Cu(acac)* + acac*, with no saddle by assumption", "note": "Many starts of Cu(acac)2* fell apart as they relaxed on the learned potential PET-MAD, so the simulation lets it split and rejoin with no saddle, beside any path that has one. DFT didn't test that.", "reaction_energy_eV": {"rev-vdW-DF2": -1.12, "r²SCAN+rVV10": -0.99, "optB88-vdW": -1.19, "RPBE": -0.93}}, {"step": "Cu(acac)* → Cu* + acac*", "rev-vdW-DF2": [0.08, 0.61, 7.9, 9.1, 9.9], "r²SCAN+rVV10": [0.22, 0.72, 6.7, 8.1, 9.1], "optB88-vdW": [0.07, 0.62, 7.8, 9.1, 9.9], "RPBE": [-0.35, 0.17, 12.6, 13.0, 13.1], "bonds_at_the_saddle": "Cu–O 3.33 Å", "log10_prefactor": 14.5}, {"step": "acac* → CH3CCHC(CH3)O* + O*", "times": "2", "rev-vdW-DF2": [-0.55, 0.29, 8.9, 9.3, 9.7], "r²SCAN+rVV10": [-0.32, 0.53, 6.4, 7.3, 7.9], "optB88-vdW": [-0.67, 0.15, 10.4, 10.6, 10.7], "RPBE": [-0.16, 0.64, 5.2, 6.2, 7.0], "bonds_at_the_saddle": "C–O 1.98 Å", "log10_prefactor": 11.9}, {"step": "CH3CCHC(CH3)O* → CH3C(O)CHCCH2* + H*", "times": "2", "rev-vdW-DF2": [0.12, 0.64, 7.4, 8.4, 9.1], "r²SCAN+rVV10": [0.18, 0.75, 6.2, 7.4, 8.2], "optB88-vdW": [-0.01, 0.56, 8.3, 9.1, 9.6], "RPBE": [0.08, 0.71, 6.7, 7.8, 8.5], "bonds_at_the_saddle": "C–H 1.57 Å", "log10_prefactor": 14.0}, {"step": "CH3C(O)CHCCH2* → CH3C(O)CHCCH2(g)", "times": "2", "rev-vdW-DF2": [3.28, 3.28, -14.8, -8.9, -4.8], "r²SCAN+rVV10": [3.46, 3.46, -16.7, -10.4, -6.1], "optB88-vdW": [3.45, 3.45, -16.6, -10.4, -6.0], "RPBE": [2.09, 2.09, -2.2, 1.5, 4.1], "log10_prefactor": 19.9}, {"step": "2 H* → H2*", "rev-vdW-DF2": [0.36, 0.85, 4.6, 6.1, 7.2], "r²SCAN+rVV10": [0.34, 0.98, 3.3, 5.0, 6.2], "optB88-vdW": [0.46, 0.93, 3.8, 5.4, 6.6], "RPBE": [0.26, 0.89, 4.3, 5.8, 6.9], "bonds_at_the_saddle": "H–H 0.97 Å", "log10_prefactor": 13.6}, {"step": "H2* → H2(g)", "rev-vdW-DF2": [0.05, 0.05, 12.0, 12.0, 11.9], "r²SCAN+rVV10": [0.05, 0.05, 12.1, 12.0, 11.9], "optB88-vdW": [0.06, 0.06, 11.9, 11.9, 11.8], "RPBE": [-0.01, 0.0, 12.7, 12.5, 12.4], "log10_prefactor": 12.4}, {"step": "Cu* → Cu(s)", "reaction_energy_eV": {"rev-vdW-DF2": -0.56, "r²SCAN+rVV10": -0.84, "optB88-vdW": -0.5, "RPBE": -0.47}}, {"step": "4 Cu(s) + Al* → Cu4Al(s)", "times": "1/4", "reaction_energy_eV": {"rev-vdW-DF2": -0.73, "r²SCAN+rVV10": -0.99, "optB88-vdW": -0.61, "RPBE": -0.83}}, {"step": "1/3 Cu4Al(s) + Al* → 4/3 CuAl(s)", "times": "3/4", "reaction_energy_eV": {"rev-vdW-DF2": -0.55, "r²SCAN+rVV10": -0.81, "optB88-vdW": -0.44, "RPBE": -0.59}}]}, {"dose": "Al(CH3)3", "sum": "2 Al(s) + Al(CH3)3(g) → 3 Al(CH3)*", "steps": [{"step": "Al(CH3)3(g) → Al(CH3)3*", "rev-vdW-DF2": [-1.25, 0.0, 5.0, 4.9, 4.9], "r²SCAN+rVV10": [-1.51, 0.0, 5.0, 4.9, 4.9], "optB88-vdW": [-1.26, 0.0, 5.0, 4.9, 4.9], "RPBE": [-0.37, 0.0, 2.8, 2.4, 2.1]}, {"step": "Al(CH3)3* → Al(CH3)2* + CH3*", "rev-vdW-DF2": [-0.28, 0.05, 12.3, 12.4, 12.4], "r²SCAN+rVV10": [-0.12, 0.11, 11.6, 11.9, 12.0], "optB88-vdW": [-0.32, 0.03, 12.5, 12.6, 12.6], "RPBE": [-0.28, 0.04, 12.4, 12.5, 12.6], "bonds_at_the_saddle": "Al–C 2.78 Å", "log10_prefactor": 12.8}, {"step": "Al(CH3)2* → Al(CH3)* + CH3*", "rev-vdW-DF2": [-0.18, 0.36, 9.6, 10.2, 10.7], "r²SCAN+rVV10": [0.06, 0.47, 8.4, 9.3, 9.9], "optB88-vdW": [-0.29, 0.32, 10.1, 10.7, 11.1], "RPBE": [-0.4, 0.3, 10.3, 10.8, 11.3], "bonds_at_the_saddle": "Al–C 3.56 Å", "log10_prefactor": 13.5}, {"step": "Al(s) → Al*", "times": "2", "reaction_energy_eV": {"rev-vdW-DF2": 0.15, "r²SCAN+rVV10": 0.38, "optB88-vdW": 0.03, "RPBE": 0.23}}, {"step": "Al* + CH3* → Al(CH3)*", "times": "2", "rev-vdW-DF2": [0.15, 0.54, 6.8, 7.8, 8.5], "r²SCAN+rVV10": [0.12, 0.55, 6.6, 7.7, 8.4], "optB88-vdW": [0.17, 0.56, 6.5, 7.6, 8.3], "RPBE": [-0.01, 0.62, 5.9, 7.0, 7.8], "bonds_at_the_saddle": "Al–C 3.16 Å", "log10_prefactor": 12.5}]}, {"dose": "H2", "sum": "3 Al(CH3)* + 7/2 H2(g) + 2 O* → 2 Al(s) + Al* + 3 CH4(g) + 2 H2O(g)", "steps": [{"step": "H2(g) → H2*", "times": "7/2", "rev-vdW-DF2": [-0.05, 0.0, 5.8, 5.7, 5.7], "r²SCAN+rVV10": [-0.05, 0.0, 5.8, 5.7, 5.7], "optB88-vdW": [-0.06, 0.0, 5.8, 5.7, 5.7], "RPBE": [0.01, 0.01, 5.8, 5.7, 5.7]}, {"step": "H2* → 2 H*", "times": "7/2", "rev-vdW-DF2": [-0.36, 0.49, 6.2, 6.9, 7.3], "r²SCAN+rVV10": [-0.34, 0.64, 4.6, 5.6, 6.2], "optB88-vdW": [-0.46, 0.47, 6.5, 7.1, 7.5], "RPBE": [-0.26, 0.63, 4.7, 5.7, 6.3], "bonds_at_the_saddle": "H–H 0.97 Å", "log10_prefactor": 11.2}, {"step": "Al(CH3)* + H* → Al* + CH4*", "times": "3", "rev-vdW-DF2": [-0.07, 1.37, -1.8, 0.8, 2.5], "r²SCAN+rVV10": [-0.1, 1.28, -0.8, 1.6, 3.2], "optB88-vdW": [0.01, 1.5, -3.2, -0.4, 1.5], "RPBE": [-0.09, 1.44, -2.5, 0.1, 2.0], "bonds_at_the_saddle": "Al–C 2.23 Å, C–H 1.50 Å", "log10_prefactor": 12.8}, {"step": "CH4* → CH4(g)", "times": "3", "rev-vdW-DF2": [0.13, 0.13, 11.1, 11.2, 11.2], "r²SCAN+rVV10": [0.14, 0.14, 11.0, 11.1, 11.1], "optB88-vdW": [0.17, 0.17, 10.8, 10.9, 10.9], "RPBE": [-0.05, 0.0, 13.0, 12.8, 12.6], "log10_prefactor": 12.3}, {"step": "H* + O* → OH*", "times": "2", "rev-vdW-DF2": [0.05, 1.01, 2.9, 4.7, 5.9], "r²SCAN+rVV10": [-0.08, 0.96, 3.4, 5.1, 6.3], "optB88-vdW": [0.21, 1.17, 1.2, 3.3, 4.7], "RPBE": [-0.01, 1.03, 2.6, 4.5, 5.7], "bonds_at_the_saddle": "O–H 1.45 Å", "log10_prefactor": 13.5}, {"step": "OH* + H* → H2O*", "times": "2", "rev-vdW-DF2": [0.88, 1.3, -0.4, 2.0, 3.7], "r²SCAN+rVV10": [0.74, 1.37, -1.1, 1.4, 3.2], "optB88-vdW": [1.07, 1.41, -1.5, 1.1, 2.9], "RPBE": [0.77, 1.29, -0.2, 2.1, 3.7], "bonds_at_the_saddle": "O–H 1.32 Å", "log10_prefactor": 13.4}, {"step": "H2O* → H2O(g)", "times": "2", "rev-vdW-DF2": [0.76, 0.76, 8.1, 9.4, 10.2], "r²SCAN+rVV10": [0.89, 0.89, 6.8, 8.3, 9.3], "optB88-vdW": [0.76, 0.76, 8.1, 9.3, 10.2], "RPBE": [0.42, 0.42, 11.7, 12.4, 12.8], "log10_prefactor": 16.0}, {"step": "Al* → Al(s)", "times": "2", "reaction_energy_eV": {"rev-vdW-DF2": -0.15, "r²SCAN+rVV10": -0.38, "optB88-vdW": -0.03, "RPBE": -0.23}}]}]}, "competing_reactions": {"fastest_steps_of_each_reactant_and_ligand": {"Cu(acac)2*": [{"step": "Cu(acac)2* → Cu(acac)* + acac*, with no saddle by assumption", "values": "as above"}, {"step": "Cu(acac)2* → Cu(acac)* + acac*", "rev-vdW-DF2": [-1.12, 0.3, 9.5, 10.1, 10.6], "r²SCAN+rVV10": [-0.99, 0.41, 8.4, 9.2, 9.7], "optB88-vdW": [-1.19, 0.28, 9.8, 10.3, 10.7], "RPBE": [-0.93, 0.0, 13.0, 13.1, 13.1], "bonds_at_the_saddle": "Cu–O 2.88 Å", "log10_prefactor": 12.8}, {"step": "Cu(acac)2* → Cu(CH3C(O)CHC(CH2)O)(acac)* + H*", "rev-vdW-DF2": [-0.75, 0.7, 5.2, 6.2, 7.0], "r²SCAN+rVV10": [-0.74, 0.86, 3.5, 4.8, 5.8], "optB88-vdW": [-0.86, 0.64, 5.9, 6.8, 7.5], "RPBE": [-0.37, 0.86, 3.5, 4.8, 5.8], "bonds_at_the_saddle": "C–H 1.64 Å", "log10_prefactor": 12.4}, {"step": "Cu(acac)2* → Cu(acac)2(g)", "rev-vdW-DF2": [4.41, 4.41, -28.3, -20.1, -14.5], "r²SCAN+rVV10": [4.57, 4.57, -30.0, -21.6, -15.7], "optB88-vdW": [4.7, 4.7, -31.4, -22.7, -16.7], "RPBE": [2.29, 2.29, -5.7, -1.5, 1.4], "log10_prefactor": 18.6}], "Al(CH3)3*": [{"step": "Al(CH3)3* → Al(CH3)2* + CH3*", "values": "as above"}, {"step": "Al(CH3)3* → Al(CH3)3(g)", "rev-vdW-DF2": [1.25, 1.25, 5.7, 7.9, 9.4], "r²SCAN+rVV10": [1.51, 1.51, 2.9, 5.6, 7.4], "optB88-vdW": [1.26, 1.26, 5.6, 7.8, 9.3], "RPBE": [0.37, 0.37, 13.0, 13.1, 13.1], "log10_prefactor": 18.9}], "H2*": [{"step": "H2* → H2(g)", "values": "as above"}, {"step": "H2* → 2 H*", "values": "as above"}], "acac*": [{"step": "acac* → CH3CCHC(CH3)O* + O*", "values": "as above"}, {"step": "acac* → CH3C(CH)O* + CH3CO*", "rev-vdW-DF2": [0.01, 0.48, 7.0, 7.8, 8.3], "r²SCAN+rVV10": [0.18, 0.67, 5.0, 6.1, 6.9], "optB88-vdW": [-0.09, 0.38, 8.1, 8.6, 9.1], "RPBE": [0.03, 0.72, 4.4, 5.7, 6.5], "bonds_at_the_saddle": "C–C 2.10 Å", "log10_prefactor": 12.0}, {"step": "acac* → CH3C(O)CHC(CH2)O* + H*", "rev-vdW-DF2": [-0.42, 0.75, 5.1, 6.1, 6.9], "r²SCAN+rVV10": [-0.36, 0.93, 3.2, 4.6, 5.6], "optB88-vdW": [-0.51, 0.71, 5.5, 6.5, 7.2], "RPBE": [-0.21, 1.14, 0.9, 2.7, 4.0], "bonds_at_the_saddle": "C–H 1.64 Å", "log10_prefactor": 12.8}], "CH3*": [{"step": "CH3* → CH2* + H*", "rev-vdW-DF2": [0.47, 1.75, -4.9, -2.0, 0.1], "r²SCAN+rVV10": [0.65, 1.89, -6.4, -3.1, -0.9], "optB88-vdW": [0.37, 1.79, -5.3, -2.3, -0.1], "RPBE": [0.61, 1.88, -6.2, -3.0, -0.8], "bonds_at_the_saddle": "C–H 1.62 Å", "log10_prefactor": 13.5}, {"step": "CH3* → CH3(g)", "rev-vdW-DF2": [2.46, 2.46, -9.4, -5.0, -2.0], "r²SCAN+rVV10": [2.31, 2.31, -7.8, -3.7, -0.9], "optB88-vdW": [2.5, 2.5, -9.7, -5.3, -2.2], "RPBE": [2.09, 2.09, -5.4, -1.8, 0.8], "log10_prefactor": 16.6}]}, "the_precursor_alone": {"about": "One dose and purge of the precursor on the clean face at 400 °C, in rev-vdW-DF2's simulation.", "gases_given_off_less_taken_up_per_nm2": {"Cu(acac)2(g)": -3.9, "H2(g)": 2.8, "CH3CHO(g)": 2.1, "CH2CHCHCCH2(g)": 1.7, "CH3CCH(g)": 0.84, "CH3C(O)CHCCH2(g)": 0.73, "CH2CCHCCH(g)": 0.4}, "left_on_each_nm2": {"O*": 7.2, "Al(acac)*": 2.3, "CHCC*": 1.3, "Cu*": 0.58, "CH3C(O)CHC(CH2)O*": 0.29, "Al*": 0.24}, "one_of_its_routes": "22/5 CuAl(s) + Cu(acac)2(g) → 3/5 Cu9Al4(s) + 2 Al(acac)*", "steps": [{"step": "Cu(acac)2(g) → Cu(acac)2*", "values": "as above"}, {"step": "Cu(acac)2* → Cu(acac)* + acac*, with no saddle by assumption", "values": "as above"}, {"step": "Cu(acac)* → Cu* + acac*", "values": "as above"}, {"step": "Cu* → Cu(s)", "values": "as above"}, {"step": "9/5 CuAl(s) → 1/5 Cu9Al4(s) + Al*", "times": "22/9", "reaction_energy_eV": {"rev-vdW-DF2": 0.4, "r²SCAN+rVV10": 0.63, "optB88-vdW": 0.31, "RPBE": 0.45}}, {"step": "Al* + acac* → Al(acac)*", "times": "2", "note": "Its top is the highest of several saddles.", "rev-vdW-DF2": [-0.51, 0.72, 4.9, 6.2, 7.2], "r²SCAN+rVV10": [-0.54, 0.8, 4.0, 5.5, 6.5], "optB88-vdW": [-0.51, 0.75, 4.5, 5.9, 6.9], "RPBE": [0.03, 0.57, 6.5, 7.5, 8.3], "bonds_at_the_saddle": "Al–O 1.79 Å", "log10_prefactor": 12.5}, {"step": "9/4 Cu(s) + Al* → 1/4 Cu9Al4(s)", "times": "4/9", "reaction_energy_eV": {"rev-vdW-DF2": -0.84, "r²SCAN+rVV10": -1.13, "optB88-vdW": -0.69, "RPBE": -0.91}}]}, "by_thermodynamics": {"about": "Each reactant's most favourable overall reaction by itself or with the film, whatever its rate, among the calculated solids and this network's gases, by rev-vdW-DF2's free energy at 300 °C.", "Cu(acac)2": {"reaction": "106/5 CuAl(s) + Cu(acac)2(g) → 37/15 Cu9Al4(s) + 4/3 Al2O3(s) + 13/6 Al4C3(s) + 7/2 CH4(g)", "electronic energy, and free energy at 200, 300 and 400 °C with each gas at 1 bar, in eV": {"rev-vdW-DF2": [-17.23, -18.26, -18.37, -18.51], "r²SCAN+rVV10": [-18.86, -19.88, -20.0, -20.13], "optB88-vdW": [-18.73, -19.76, -19.87, -20.01], "RPBE": [-13.02, -14.05, -14.16, -14.3]}, "agreement": "The functionals agree on the sign at 300 °C, where they differ by up to 5.84 eV, or 32% of its mean size."}, "Al(CH3)3": {"reaction": "Al(CH3)3(g) → 1/4 Al4C3(s) + 9/4 CH4(g)", "electronic energy, and free energy at 200, 300 and 400 °C with each gas at 1 bar, in eV": {"rev-vdW-DF2": [-1.58, -1.92, -1.98, -2.05], "r²SCAN+rVV10": [-1.71, -2.04, -2.11, -2.17], "optB88-vdW": [-1.54, -1.87, -1.94, -2.01], "RPBE": [-1.28, -1.62, -1.69, -1.75]}, "agreement": "The functionals agree on the sign at 300 °C, where they differ by up to 0.42 eV, or 22% of its mean size."}, "H2": "none"}, "decomposition_in_the_gas": {"method": "Single points in Gaussian bases in our DFT code, on PBE0-D3(BJ) structures, for the single steps that a search with the learned potential OrbMol-v2 found likeliest. Saddles have transition-state theory's rates, and bonds that break without one a ceiling, from rejoining at every collision. The rates are for 10 Pa of the vapour in 100 Pa of N2, and are forward ones alone, so less is lost where the products rejoin. Surfaces, chains and routes of several steps aren't counted, and can be far faster. Against 5 measured rates of silanes' and aluminium alkyls' eliminations at high pressure, the rates were off by a mean factor of 18.1 in ωB97M-V, 19.8 in PBE0-D3(BJ) and 86.0 in r²SCAN-D4. As free-energy barriers, in ωB97M-V, 8 differences between them of over 0.2 eV (0.68 on average) were 29% off, and 100% had the right sign. So ωB97M-V missed our pass mark (tenfold, with differences under 50% off and 85% right in sign). No transition metal's rate was checked, nor the slowing at low pressure. These rates aren't in the simulation.", "Cu(acac)2": {"fastest_at_400_°C": "Cu(acac)2 → Cu(acac) + acac", "log10 of a ceiling on the calculated channels' forward rate per second at 200, 300 and 400 °C": {"ωB97M-V": [-11.2, -6.0, -2.1], "PBE0-D3(BJ)": [-11.6, -6.8, -3.0], "r²SCAN-D4": [-8.2, -4.2, -1.4], "ωB97M(2)": [-9.2, -4.1, -0.4]}}, "Al(CH3)3": {"fastest_at_400_°C": "Al(CH3)3 → Al(CH3)2 + CH3", "log10 of a ceiling on the calculated channels' forward rate per second at 200, 300 and 400 °C": {"ωB97M-V": [-21.6, -14.8, -9.9], "PBE0-D3(BJ)": [-18.9, -12.6, -8.1], "r²SCAN-D4": [-17.6, -11.4, -7.1], "ωB97M(2)": [-21.1, -14.3, -9.6], "CCSD(T)": [-20.3, -13.7, -9.0]}}, "H2": {"fastest_at_400_°C": "H2 → 2 H", "log10 of a ceiling on the calculated channels' forward rate per second at 200, 300 and 400 °C": {"ωB97M-V": [-39.8, -31.6, -25.8], "PBE0-D3(BJ)": [-38.0, -30.1, -24.5], "r²SCAN-D4": [-39.4, -31.3, -25.6], "ωB97M(2)": [-39.8, -31.6, -25.8], "CCSD(T)": [-40.2, -31.9, -26.1]}}}}, "simulated_growth": {"about": "Simulated every 25 °C. Growth is the metal's atoms a nm² in the last cycle, and counts from 0.15. It's unlimited, as in chemical vapour deposition, if it's over 30 or if a dose of the precursor by itself still deposits over a quarter as much after 200 to 1,900 s of it, on the shared steps, which lack any traps or routes that this cycle's add. That deposit may then still be changing, by tenfold or more. What one reactant deposits otherwise is named at about that share, and etching is a net loss of the metal. Such rates assume an endless supply of gas. Self-limited growth needn't be saturated, since the cycle may clear the residues that stop a reactant by itself. A window is where growth is self-limited, the metal's share of the deposit is within 9 at.% of the film's, the precursor doesn't go on depositing with its residues, and no foreign solid is named. One is named only if it's favoured at the end of every dose (in unlimited growth, of the precursor's), among the elements and the incomplete set of compounds, nearly all binary, that were calculated. The face also has to hold over one atom a nm² of each of its foreign elements, even if only in whole ligands, so a solid may be favoured within a window too. Of several, the one that gains most for each of its atoms is named, though another may be more stable. All four functionals put every checked deposition from a halide, a carbonyl or RuO4 too far uphill, by about half of its enthalpy's mean size, so a lack of growth, or etching, may be false even where they agree.", "doubt": "Any metal from the precursor by itself grows at this compound face's rates, though it would soon cover the face, so such growth may be false. As the precursor lands, a ligand already lets go of much of its hold on the metal, so its binding includes that, and its first barriers aren't those of the whole molecule. Whether a search finds such a form is partly chance, and can make similar precursors' binding differ by over 2 eV. The precursor's carbon has no sink in the model's main runs, so any that stays shuts the face, and limits the growth by assumption. A lack of deposition by the precursor alone, or a window's upper end, is therefore no sign that it's stable. In the other limit, if its carbon can also become graphite with no barrier, which may be too easy, the precursor alone still stops up to 650 °C in rev-vdW-DF2. Other residues, or fragments that don't reach bare C, can still shut the face, so that is no sign of stability either. Near or below the simulated amounts of O*, DFT's layers rebuild the face or react, so their saturation is unsure, and a real face may go on reacting.", "rev-vdW-DF2": {"outcomes": {"50 to 325 °C": "no growth of CuAl, with solid Al2O3 favoured", "350 °C": "no growth of CuAl, with solid Al2O3 favoured; the co-reactant by itself, from the clean face, goes on depositing its own metal", "375 to 425 °C": "the cycles deposit an excess of the co-reactant's metal, with solid Al2O3 favoured; the co-reactant by itself, from the clean face, goes on depositing its own metal", "450 °C": "growth, off the film's composition, with solid Al2O3 favoured; the co-reactant by itself, from the clean face, goes on depositing its own metal", "475 to 600 °C": "the cycles deposit an excess of the co-reactant's metal, off the film's composition, with solid Al2O3 favoured; the co-reactant by itself, from the clean face, goes on depositing its own metal", "625 to 650 °C": "the cycles deposit an excess of the co-reactant's metal, off the film's composition; a dose converts or removes nearly all of the main solid within reach, so the amounts may depend on that assumed depth; the co-reactant by itself, from the clean face, goes on depositing its own metal"}, "°C": [100, 150, 200, 250, 300, 350, 400], "Cu in a cycle": [0, 0, 0, 0.017, 0.02, 0.027, 0.015], "Al in a cycle": [0, 0, 0, 0.011, 0.041, 0.34, 3.6], "Cu from the precursor alone, with no sink for its carbon": [0, 0, 0, 0, 0, 0, 0], "Cu from the precursor alone, if its residues can form solids, and its carbon graphite, with no barrier": [0, 0, 0, 0, 0, 0, 0], "atoms from Al(CH3)3 alone, in one dose after a long exposure of the clean face": [0, 0, 0, -0.037, 0.027, 0.36, 3.6], "still_changing_in_the_last_cycle": "250 and 300 to 325 °C", "earlier_cycles_that_did_grow_where_the_last_doesn't,_if_ten_or_more": {"275 °C": 19, "300 °C": 18, "325 °C": 20, "350 °C": 19}, "C left in broken ligands by its first dose": [13, 12, 12, 11, 10, 6.0, 5.5], "at_350_°C_where_the_cycles_give_no_growth": {"left_on_each_nm2": {"O*": 11, "Al*": 8.4}, "most_limiting_step": "Cu(acac)2* → Cu(acac)* + acac*, in the dose and purge of Cu(acac)2. Its barrier on the bare face is 0.30 eV. Made ten times faster both ways, it raises the growth a few cycles later from 0.027 to 0.098, the most of 9 tried that pile up no residue. Over the last 20 of 200 more cycles the mean growth is 0.084 with that haste, and 0.027 without."}}, "r²SCAN+rVV10": {"outcomes": {"50 to 225 °C": "no growth of CuAl, with solid Al2O3 favoured", "250 °C": "self-limited growth, off the film's composition, with solid Al2O3 favoured", "275 °C": "growth, off the film's composition, with solid Al2O3 favoured; the co-reactant by itself, from the clean face, goes on depositing its own metal", "300 °C": "growth, with solid Al2O3 favoured; the co-reactant by itself, from the clean face, goes on depositing its own metal", "325 to 450 °C": "the cycles deposit an excess of the co-reactant's metal, with solid Al2O3 favoured; the co-reactant by itself, from the clean face, goes on depositing its own metal", "475 to 650 °C": "the cycles deposit an excess of the co-reactant's metal, off the film's composition, with solid Al2O3 favoured; the co-reactant by itself, from the clean face, goes on depositing its own metal"}, "°C": [100, 150, 200, 250, 300, 350, 400], "Cu in a cycle": [0.0098, 0, 0.026, 0.26, 0.42, 0.0084, 0], "Al in a cycle": [0, 0, 0.012, 0.12, 0.58, 8.7, 69], "Cu from the precursor alone, with no sink for its carbon": [0, 0, 0, 0, 0, 0, 0], "Cu from the precursor alone, if its residues can form solids, and its carbon graphite, with no barrier": [0, 0, 0, 0, 0, 0, 0], "atoms from Al(CH3)3 alone, in one dose after a long exposure of the clean face": [0, 0, 0, 0.04, 0.76, 8.7, 69], "still_changing_in_the_last_cycle": "300 to 325 °C", "C left in broken ligands by its first dose": [14, 13, 13, 12, 12, 7.7, 5.1], "at_225_°C_where_the_cycles_give_no_growth": {"left_on_each_nm2": {"O*": 4.6, "CH3C(CH)O*": 1.5, "CH3C(O)CHC(CH2)O*": 1.2, "Al(acac)(CH3)*": 0.78}, "most_limiting_step": "CH3* → CH3(g), in the dose and purge of Al(CH3)3. Its barrier on the bare face is 2.31 eV. Made ten times faster both ways, it raises the growth a few cycles later from 0.1 to 0.38, the most of 16 tried that pile up no residue. Over the last 20 of 200 more cycles the mean growth is 0.37 with that haste, and 0.09 without."}}, "optB88-vdW": {"outcomes": {"50 to 325 °C": "no growth of CuAl, with solid Al2O3 favoured", "350 to 375 °C": "no growth of CuAl, with solid Al2O3 favoured; the co-reactant by itself, from the clean face, goes on depositing its own metal", "400 to 500 °C": "the cycles deposit an excess of the co-reactant's metal, with solid Al2O3 favoured; the co-reactant by itself, from the clean face, goes on depositing its own metal", "525 to 625 °C": "the cycles deposit an excess of the co-reactant's metal, off the film's composition, with solid Al2O3 favoured; the co-reactant by itself, from the clean face, goes on depositing its own metal", "650 °C": "the cycles deposit an excess of the co-reactant's metal, off the film's composition; a dose converts or removes nearly all of the main solid within reach, so the amounts may depend on that assumed depth; the co-reactant by itself, from the clean face, goes on depositing its own metal"}, "°C": [100, 150, 200, 250, 300, 350, 400], "Cu in a cycle": [0, -0.0051, 0, 0.052, 0.026, 0.047, 0.0065], "Al in a cycle": [0, -0.016, -0.0056, 0.026, 0.067, 0.28, 2.9], "Cu from the precursor alone, with no sink for its carbon": [0, 0, 0, 0, 0, 0, 0], "Cu from the precursor alone, if its residues can form solids, and its carbon graphite, with no barrier": [0, 0, 0, 0, 0, 0, 0], "atoms from Al(CH3)3 alone, in one dose after a long exposure of the clean face": [0, 0, 0, -0.023, 0, 0.28, 2.8], "still_changing_in_the_last_cycle": "125 to 175, 225 to 250, 300 and 350 °C", "earlier_cycles_that_did_grow_where_the_last_doesn't,_if_ten_or_more": {"275 °C": 27, "300 °C": 17, "325 °C": 20, "350 °C": 23, "375 °C": 16}, "C left in broken ligands by its first dose": [12, 11, 11, 11, 10, 8.8, 5.8], "at_375_°C_where_the_cycles_give_no_growth": {"left_on_each_nm2": {"O*": 11, "Al*": 11}, "most_limiting_step": "Cu(acac)2* → Cu(acac)* + acac*, in the dose and purge of Cu(acac)2. Its barrier on the bare face is 0.28 eV. Made ten times faster both ways, it raises the growth a few cycles later from 0.014 to 0.057, the most of 13 tried that pile up no residue. Over the last 20 of 200 more cycles the mean growth is 0.044 with that haste, and 0.013 without."}}, "RPBE": {"outcomes": {"50 to 275 °C": "no growth of CuAl, with solid Al2O3 favoured", "300 to 325 °C": "no growth of CuAl, with solid Al2O3 favoured; the co-reactant by itself, from the clean face, goes on depositing its own metal", "350 to 600 °C": "the cycles deposit an excess of the co-reactant's metal, with solid Al2O3 favoured; the co-reactant by itself, from the clean face, goes on depositing its own metal", "625 to 650 °C": "the cycles deposit an excess of the co-reactant's metal, off the film's composition; the co-reactant by itself, from the clean face, goes on depositing its own metal"}, "°C": [100, 150, 200, 250, 300, 350, 400], "Cu in a cycle": [0, 0, 0, 0.042, 0, 0, 0], "Al in a cycle": [-0.0054, 0, 0, 0.019, 0.28, 1.7, 3.1], "Cu from the precursor alone, with no sink for its carbon": [0, 0, 0, 0, 0, 0, 0], "Cu from the precursor alone, if its residues can form solids, and its carbon graphite, with no barrier": [0, 0, 0, 0, 0, 0, 0], "atoms from Al(CH3)3 alone, in one dose after a long exposure of the clean face": [0, 0, 0, 0.013, 0.27, 3.4, 28], "still_changing_in_the_last_cycle": "100 and 275 °C", "C left in broken ligands by its first dose": [12, 8.4, 7.8, 7.6, 7.3, 6.3, 3.0], "at_325_°C_where_the_cycles_give_no_growth": {"left_on_each_nm2": {"O*": 8.2, "Al*": 6.5}, "most_limiting_step": "Cu(acac)2* → Cu(acac)* + acac*, in the dose and purge of Cu(acac)2. Its barrier on the bare face is 0.00 eV. Made ten times faster both ways, it raises the growth a few cycles later from 0.00027 to 0.001, the most of 10 tried that pile up no residue. Over the last 20 of 200 more cycles the mean growth is 0.00034 with that haste, and 0.00019 without."}}, "rev-vdW-DF2, if every adsorbate crowds every other": {"50 to 325 °C": "no growth of CuAl, with solid Al2O3 favoured", "350 to 650 °C": "no growth of CuAl, with solid Al2O3 favoured; the co-reactant by itself, from the clean face, goes on depositing its own metal"}}, "one_simulated_cycle": {"about": "Cycle 77 of rev-vdW-DF2's simulation at 400 °C, on each nm². Only the largest amounts are given.", "doses": [{"dose": "Cu(acac)2", "gases_given_off_less_taken_up": {"Cu(acac)2(g)": -0.015}, "left_after_its_purge": {"O*": 11, "Al*": 8.4}, "change_in_solids": {"Al(s)": -0.05}}, {"dose": "Al(CH3)3", "gases_given_off_less_taken_up": {"CH3(g)": 11, "Al(CH3)3(g)": -3.6, "Al(acac)(CH3)2(g)": 0.028}, "left_after_its_purge": {"O*": 11, "Al*": 8.4}, "change_in_solids": {"Al(s)": 3.6}}, {"dose": "H2", "gases_given_off_less_taken_up": {}, "left_after_its_purge": {"O*": 11, "Al*": 8.4}, "change_in_solids": {}}]}, "simulated_window_up_to_400_°C": {"rev-vdW-DF2": "none", "r²SCAN+rVV10": "none", "optB88-vdW": "none", "RPBE": "none", "agreement": "No functional has one.", "rev-vdW-DF2, if every adsorbate crowds every other": "none", "self-limited growth, without the window's other conditions": {"rev-vdW-DF2": "none", "r²SCAN+rVV10": "250 °C", "optB88-vdW": "none", "RPBE": "none"}}}